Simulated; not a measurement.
{"step": "CH3CH2OH* → CH2CH2OH* + H*", "covered_by": "PF3*, 4 in the cell, or 3.6 a nm²", "face": "Mo(110)", "about": "Part of a network of reactions for the thermal atomic layer deposition of Mo on itself. The slab was cut from the crystal at rev-vdW-DF2's lattice (a = 3.149 Å), and is 6.7 Å thick, with its lowest 50% of atoms held. In rev-vdW-DF2's tests of this slab with Cl, CO and an adatom, a finer k-mesh than the energies' moved an energy of adsorption by up to 0.03 eV (1.5%), a wider cell (where the site was the same) by 0.02 eV (0.8%), and more held layers by 0.02 eV (0.9%), where the percentages are of those energies' mean size. ", "method": "Plane-wave PAW DFT in our DFT code. rev-vdW-DF2 made the structures and vibrations, from starts that learned potentials proposed, and r²SCAN+rVV10, optB88-vdW and RPBE are single points on those structures. optB88-vdW is close kin to rev-vdW-DF2, so their agreement shows little. RPBE has no dispersion, so it binds large fragments too weakly, to the slab and to each other. A star marks what is adsorbed. Energies are electronic, with no zero-point energy unless they say so. PET-MAD ran with D3 dispersion. The slab is Mo64, with its lowest 32 atoms held, in a cell of 1.12 nm² by 25 Å, with a dipole correction. Its k-mesh is 2×2 shifted for structures and 3×3 for energies, which are extrapolated from a Gaussian smearing of 0.2 eV. Each energy had a search for lower electronic states. rev-vdW-DF2's also tested for a magnet, and the other methods have spin only where it found one. In a bond or a structure the slab's atoms are marked (s) and the layer's (l), and z is from the slab's highest atom under the layer alone. Atoms count as bonded within 1.22 times the sum of their covalent radii plus 0.1 Å, and hollows of different stacking aren't told apart. Wavenumbers are with the slab held still, so by the reduced mass the stretch of a bond to one of its atoms is too low, by up to about half where that atom is much the lighter. The layer is held still too, so the stretch of a heavy atom's bond to one of its light atoms can be several times too low. The layer's copies are spectators, and whatever the equation names is added to them. Every structure has that same count, which stay whole on the slab but are arranged anew, and its energy is taken against the layer alone, as its own search arranged it, which needn't be the lowest way. What is added can squeeze the spectators into the rest of a small cell, which can cost more than on a wide face at this coverage. Only a metal atom that is added, bare or in a complex, may bond to spectators, and not if one of its ligands is their like. Any other bond to one counts as another species, and so as another step. Whether such a layer would form, or last at a process's temperature, isn't tested here. Each reactant and product is at its lowest found, in a cell of its own with the whole layer.", "the_layer_alone_in_rev-vdW-DF2": {"copies_by_their_bonds": {"P to 2 Mo": 4}}, "search": "The learned potential PET-MAD began 18 scans and 40 guesses with the bonds half made, tried tops in 64 further arrangements of the spectators, and refined the lowest. DFT tried 3 of its lowest paths, and a lower one may exist. Moves between sites, of the spectators too, are taken to be faster than the step.", "known_errors": ["Against 15 barriers of small molecules on Ru, Rh, Ir and NiAl, derived from measurements (three are those of functionals that match molecular beams, one of them RPBE), the mean absolute error was 0.41 eV (46% of the mean size) in rev-vdW-DF2, 0.50 (55%) in r²SCAN+rVV10, 0.35 (39%) in optB88-vdW and 0.16 (18%) in RPBE. On average rev-vdW-DF2 put the 7 from the gas 0.56 eV (77%) too low, the 5 splittings on the surface 0.29 eV (31%) too low and the 3 recombinations 0.28 eV (22%) too high. In rev-vdW-DF2, 29 differences between them of over 0.2 eV (0.87 on average) were 58% off, and 86% had the right sign. So rev-vdW-DF2 missed our pass mark (0.2 eV and 25%, with differences under 50% off and 85% right in sign). RPBE met it. Trends between faces are barely tested. No measured case had a halogen, a precursor or a large ligand, or was on Mo or a silicide.", "That check is of clean faces. Among spectators only two values were checked, water's binding among O on Ru and CO's barrier to burning among O on Rh (with 0.44 of a layer, against the measured 0.5), and the mean absolute error was 0.18 eV (20% of the mean size) in rev-vdW-DF2, 0.33 (37%) in r²SCAN+rVV10, 0.18 (21%) in optB88-vdW and 0.27 (30%) in RPBE. These are too few for a pass.", "A lower arrangement may exist. A fragment that is no step's reactant has seldom had such a start.", "Of 161 random states and tops on covered faces, a search twice as long from another seed found one lower by over 0.1 eV for 29 (18%), by 1.12 eV at most, and only a higher one for 25. It found one for 1 of the 2 that had none.", "In 14 random cases with no spin in the narrower cells, VASP's r²SCAN+rVV10 gave the saddles' heights over their two ends within 0.008 eV of this program's on average (1.0% of their mean size), and 0.04 eV at worst."], "outcome": "The top is a saddle that was converged on DFT's forces, with a negative curvature along its mode. DFT relaxations from its two sides gave the structures before and after it. Those could stop at 0.05 eV/Å, so either may be a shelf and no true minimum.", "top_above_the_reactants_eV": {"covered": {"rev-vdW-DF2": 0.64, "r²SCAN+rVV10": 0.55, "optB88-vdW": 0.77, "RPBE": 1.16, "range": "0.61 eV, 78% of their mean size (0.22 eV without RPBE)"}, "clean": {"rev-vdW-DF2": 0.63, "r²SCAN+rVV10": 0.64, "optB88-vdW": 0.71, "RPBE": 0.92}}, "top_above_the_free_molecule_eV": {"covered": {"rev-vdW-DF2": -0.63, "r²SCAN+rVV10": -0.73, "optB88-vdW": -0.63, "RPBE": 0.69, "range": "1.42 eV, 212% of their mean size (0.10 eV without RPBE)", "signs": "differ, but only by RPBE's"}, "clean": {"rev-vdW-DF2": -0.29, "r²SCAN+rVV10": -0.44, "optB88-vdW": -0.25, "RPBE": 0.78}}, "top_above_the_products_eV": {"covered": {"rev-vdW-DF2": 1.21, "r²SCAN+rVV10": 1.27, "optB88-vdW": 1.22, "RPBE": 1.31, "range": "0.10 eV, 8% of their mean size (0.06 eV without RPBE)"}, "clean": {"rev-vdW-DF2": 1.19, "r²SCAN+rVV10": 1.3, "optB88-vdW": 1.19, "RPBE": 1.1}}, "reaction_energy_eV": {"covered": {"rev-vdW-DF2": -0.57, "r²SCAN+rVV10": -0.72, "optB88-vdW": -0.44, "RPBE": -0.15, "range": "0.57 eV, 121% of their mean size (0.28 eV without RPBE)", "signs": "agree"}, "clean": {"rev-vdW-DF2": -0.55, "r²SCAN+rVV10": -0.67, "optB88-vdW": -0.47, "RPBE": -0.18}}, "rise_of_the_top_from_the_clean_face_eV": {"rev-vdW-DF2": -0.34, "r²SCAN+rVV10": -0.29, "optB88-vdW": -0.38, "RPBE": -0.09, "range": "0.29 eV, 105% of their mean size (0.09 eV without RPBE)", "signs": "agree"}, "rates": {"about": "By transition-state theory, at kT/h over the highest in free energy of the top and the two sides, with no tunnelling, diffusion or count of equivalent paths. Where two fragments meet, a constant is per site, and is to be multiplied by both coverages. The adsorbate's atoms vibrate harmonically on a rigid slab, with imaginary modes and those under 50 cm⁻¹ raised to that, which understates the entropy of what is loosely bound. They leave out the layer's own vibrations and the entropy of its arrangements.", "°C": [200, 300, 400], "forward": {"rev-vdW-DF2_zero_point_change_to_the_top_eV": -0.17, "rev-vdW-DF2_prefactor_over_the_top_at_300_°C_per_s": "1.0e+12", "log10_rate_constant_per_s": {"rev-vdW-DF2": [6.9, 7.9, 8.5], "r²SCAN+rVV10": [7.9, 8.7, 9.2], "optB88-vdW": [5.6, 6.7, 7.5], "RPBE": [1.5, 3.3, 4.7], "range": [6.4, 5.4, 4.5], "range_without_RPBE": [2.3, 2.0, 1.7]}}, "backward": {"rev-vdW-DF2_zero_point_change_to_the_top_eV": -0.01, "rev-vdW-DF2_prefactor_over_the_top_at_300_°C_per_s": "1.7e+13", "log10_rate_constant_per_s": {"rev-vdW-DF2": [0.4, 2.7, 4.3], "r²SCAN+rVV10": [-0.2, 2.2, 3.9], "optB88-vdW": [0.4, 2.7, 4.3], "RPBE": [-0.6, 1.9, 3.6], "range": [1.0, 0.8, 0.7], "range_without_RPBE": [0.6, 0.5, 0.4]}}, "from_the_gas": {"about": "Of an ideal gas that is trapped at every collision, and then either leaves or takes this step, on 15 sites a nm². It assumes a free way to where the path begins, which may be a ready hole in the layer, so the real chance may be orders of magnitude lower.", "collisions_per_site_and_s_at_10_Pa": [12000.0, 11000.0, 10000.0], "log10_chance_per_collision_if_the_way_in_is_free": {"rev-vdW-DF2": [0.0, 0.0, -0.1], "r²SCAN+rVV10": [0.0, 0.0, 0.0], "optB88-vdW": [0.0, 0.0, -0.1], "RPBE": [-11.5, -10.3, -9.4], "range": [11.5, 10.3, 9.4], "range_without_RPBE": [0.0, 0.0, 0.1]}}}, "in_rev-vdW-DF2": {"apart": {"CH3CH2OH*": "O to 2 Mo", "CH2CH2OH*": "C to 2 Mo; H to 1 Mo; O to 2 Mo", "H*": "H to 3 Mo"}, "along_the_path": {"before": {"eV_against_the_top_on_the_structures_mesh": -0.59, "parting_C1–H4_Å": 1.11, "bonded": "O to 2 Mo"}, "top": {"eV_against_the_top_on_the_structures_mesh": 0.0, "parting_C1–H4_Å": 1.58, "bonded": "C to 1 Mo; H to 1 Mo; O to 2 Mo"}, "after": {"eV_against_the_top_on_the_structures_mesh": -1.08, "parting_C1–H4_Å": 2.74, "bonded": "C to 2 Mo; H to 1 Mo; H to 3 Mo; O to 2 Mo"}}, "at_the_top": {"bonds_to_the_slab_Å": {"C1–Mo(s)": [2.4], "H4–Mo(s)": [1.84], "O8–Mo(s)": [2.29, 2.37]}, "own_bonds_Å": {"C1–H2": 1.1, "C1–H3": 1.09, "C1–C5": 1.49, "C5–H6": 1.1, "C5–H7": 1.1, "C5–O8": 1.53, "O8–H9": 0.99}, "bader_charge_e": -0.33, "bader_charges_e": {"C1": -0.22, "H2": 0.06, "H3": 0.06, "H4": -0.2, "C5": 0.32, "H6": 0.06, "H7": 0.07, "O8": -1.09, "H9": 0.61}, "work_function_eV": {"the_layer_alone": 5.43, "with_it": 5.08}, "wavenumbers_cm-1": "1017i 103 150 180 214 266 304 532 596 627 690 735 866 1024 1046 1141 1208 1215 1336 1393 1440 1568 2950 2980 3035 3051 3402", "to_the_nearest_spectators_Å": ["H9–F(l) 1.81", "H3–F(l) 2.41", "H2–F(l) 2.47"], "structure_Å": "C1 0.00 0.00 2.41; H2 -0.75 0.81 2.38; H3 0.88 0.36 2.95; H4 0.96 -0.48 1.25; C5 -0.54 -1.27 2.97; H6 0.09 -1.70 3.75; H7 -1.59 -1.19 3.30; O8 -0.57 -2.35 1.88; H9 -0.64 -3.23 2.32; Mo(s) -0.17 0.33 0.03; Mo(s) 0.75 -2.33 0.00; Mo(s) -1.98 -2.23 -0.02; F(l) -1.39 -4.88 2.49; F(l) 3.12 -0.54 2.96; F(l) -1.12 3.00 3.44"}}, "doubts": ["The barrier to getting through the layer from the gas has no estimate here, and may be what limits this step."], "run_times": ["a search for a fragment's layers with the learned potential PET-MAD (100 atoms): 1,724 s on 16 vCPUs (AMD EPYC).", "anneals by molecular dynamics, and relaxations with a learned potential, and not DFT (80 atoms): 136 s on one shared H100.", "relaxations with a learned potential, and not DFT (80 atoms): 2 s on one shared H100.", "rev-vdW-DF2 relaxation of a slab in our DFT code, 4 runs (80 atoms): 126 to 213 s each on 16 vCPUs (AMD EPYC).", "rev-vdW-DF2 single point on a slab in our DFT code, with a search for lower electronic states, 4 runs (80 to 89 atoms): 33 to 426 s each on 16 vCPUs (AMD EPYC).", "a search for a fragment's poses with the learned potential PET-MAD (73 atoms): 307 s on 16 vCPUs (AMD EPYC).", "a search for a step's saddles with the learned potential PET-MAD, 2 runs (73 to 89 atoms): 712 to 864 s each on 16 vCPUs (AMD EPYC).", "a search for a fragment's poses among spectators with the learned potential PET-MAD (89 atoms): 561 s on 16 vCPUs (AMD EPYC).", "rev-vdW-DF2 search for a saddle and its ends in our DFT code, with the learned potential PET-MAD choosing the steps (89 atoms): 1,364 s on 16 vCPUs (AMD EPYC).", "r²SCAN+rVV10 single point on a slab in our DFT code, with a search for lower electronic states, 2 runs (80 to 89 atoms): 156 to 241 s each on 16 vCPUs (AMD EPYC).", "optB88-vdW single point on a slab in our DFT code, with a search for lower electronic states, 2 runs (80 to 89 atoms): 75 to 78 s each on 16 vCPUs (AMD EPYC).", "RPBE single point on a slab in our DFT code, with a search for lower electronic states, 2 runs (80 to 89 atoms): 65 to 77 s each on 16 vCPUs (AMD EPYC, Intel Xeon).", "rev-vdW-DF2 force constants of an adsorbate by finite differences in our DFT code, 2 runs (89 atoms): 422 to 1,028 s each on 16 vCPUs (AMD EPYC, Intel Xeon)."]}